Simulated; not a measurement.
{"material": "amorphous SiO₂/largely crystalline HfO₂ with an oxide layer of Ce", "family": "dipole layers between amorphous silica and largely crystalline hafnia", "design": {"dopant": "Ce", "codopant": null, "share": 50}, "added_cations_1e14_per_cm2": {"Ce": 7.26}, "method": "Learned potentials made this structure. NEP89 quenched the two films, and PET-MAD relaxed them, and then, with every mass set to 25 u, melted the middle of the stack at 5000 K, held it at 3200 K for 4.5 ps, cooled it to 1400 K in 9 ps and then to 100 K, and relaxed it. r²SCAN at 500 eV (PAW, Γ point, dipole correction) then relaxed it for up to 12 steps, towards 0.12 eV/Å. Atoms tagged 0 stayed where the potentials put them, and those tagged 2 moved as one body. The undoped stacks' and crystalline oxides' values were calculated beforehand in the DFT code, with the same PAW files. A threshold shift is the vacuum step of a blank, which is the same stack with a layer of HfO₂, less this stack's.", "check_against_measurements": "This method missed its check: for six elements, differences between mean shifts were 0.32 V off, where 0.25 was allowed and predicting no change gives 0.44. That supports a large change's direction, and not its size. The other quantities are unchecked. No measured shift was compared for Ce.", "limits": "There is no silicon channel, gate metal or fixed charge, and the layer was put at the interface by hand. The potentials have no explicit long-range electrostatics. PET-MAD's energies favour large dipoles more than r²SCAN's do, so it probably exaggerates differences between layers. The slab's free faces can set its gap. The melt's height is fixed by an assumed volume for each oxide, which the added thickness mostly repeats.", "note": "This is one small glass. Its step scatters from glass to glass by 0.6 to 1.2 V, depending on the layer, so only the mean of many is a prediction. A state's shares are as the DFT code divides it among the atoms, and another division would give other shares.", "zero_of_the_shifts": "The blank only adds HfO₂ to HfO₂, which should shift nothing, yet its vacuum step lies 0.26 ± 0.05 V from that of the stack with no layer, for an unknown cause. So the zero of these shifts is unsure by about that much, and those from the blank were mostly more negative than the measured ones.", "threshold_shift_of_all_cells_V": {"mean": -0.481, "standard_error": 0.057, "cells": 124, "mean_from_the_stack_with_no_layer": -0.22}, "r2SCAN": {"vacuum_step_hafnia_less_silica_eV": -1.2, "slab_gap_eV": 1.17, "highest_filled_state_shares": {"O": 0.93, "Si": 0.0, "Hf": 0.06, "Ce": 0.01}, "lowest_empty_state_shares": {"O": 0.04, "Si": 0.0, "Hf": 0.0, "Ce": 0.96}, "threshold_shift_V": -0.48, "largest_force_left_eV_per_angstrom": 0.073, "dopants": {"Ce": {"effective_coordination_number": 4.32, "oxygen_bond_angstrom": 2.18, "share_of_its_oxygens_on_Si": 0.31, "share_of_its_oxygens_on_Hf": 0.62}}, "Si_O_Si_bridges": 43, "oxygens_on_one_Si": 10, "O_O_bonds": 0}, "structure_from_the_learned_potentials": {"cell_angstrom": [10.5, 10.5, 30.0], "elements": "O O Si O O Si O Si Si O O O Si O O O O O O O O O O Si O O O O O Si Si O Si Si O O O O Si O O O O Si Si O Si Si Si O O Si Si O Si O O O Si O O O Si O Si O O Si O O O Si O O Hf O O O Hf O Hf O O O O O O Hf O O Hf O O O O O Hf O Hf O Hf O Hf O Hf Hf O Hf Hf Hf O Hf O O Hf O O Hf O Hf O Hf O O O O O O O O Hf Hf O Hf O O O O Hf O Hf O O O Ce O O Ce O Ce Ce O O O Ce O O O O Ce O O O Ce O Ce O O", "tags": "101110010000011110111100011001100101111000100010100000101101001000011010121221211211122112111121122211222212222121212122112212211112111222211212111111111111111111111111", "positions_angstrom": [[6.651, 6.78, 11.225], [4.267, 9.809, 8.951], [1.44, 0.942, 11.758], [2.138, 1.716, 12.991], [0.022, 1.485, 11.183], [1.011, 0.326, 6.904], [6.202, 9.382, 7.031], [7.683, 9.132, 13.111], [4.406, 6.244, 7.373], [1.91, 1.123, 5.802], [3.037, 5.492, 7.763], [6.726, 3.792, 5.343], [10.164, 8.204, 6.791], [1.111, 6.37, 10.081], [1.204, 9.963, 12.377], [6.079, 8.882, 13.504], [1.236, 4.43, 11.981], [7.624, 4.59, 7.761], [2.276, 8.733, 10.39], [3.037, 10.041, 18.593], [0.959, 7.475, 12.528], [2.504, 0.82, 10.489], [8.337, 10.475, 8.021], [10.288, 6.881, 9.333], [7.386, 8.302, 9.07], [1.889, 3.943, 9.5], [7.789, 9.16, 11.492], [5.408, 3.419, 7.625], [9.9, 5.67, 8.327], [2.006, 8.601, 12.013], [4.661, 9.588, 13.06], [10.489, 1.35, 7.609], [3.357, 1.663, 6.329], [1.914, 5.089, 10.662], [8.288, 2.269, 6.69], [5.049, 1.138, 16.895], [9.673, 0.883, 16.977], [7.653, 6.983, 15.965], [7.701, 7.802, 10.576], [9.252, 4.658, 5.839], [2.946, 2.609, 7.61], [0.332, 9.541, 6.178], [3.477, 8.484, 12.721], [2.288, 4.052, 7.939], [7.985, 3.82, 6.371], [8.599, 2.178, 9.325], [9.062, 2.197, 10.929], [4.647, 9.438, 7.41], [2.72, 10.023, 9.507], [0.233, 6.815, 6.156], [1.908, 10.267, 8.128], [6.268, 4.406, 8.614], [8.918, 1.454, 7.928], [4.84, 5.424, 6.007], [10.227, 7.095, 13.535], [10.433, 8.205, 8.405], [3.41, 5.544, 11.004], [9.264, 3.713, 11.484], [7.622, 9.087, 7.685], [9.183, 7.125, 10.482], [4.16, 0.255, 6.557], [5.475, 5.844, 8.581], [10.29, 4.181, 12.664], [4.175, 7.852, 7.163], [10.364, 5.351, 6.795], [8.543, 8.26, 6.632], [1.026, 4.237, 6.937], [3.031, 1.417, 14.347], [5.0, 10.456, 11.744], [4.233, 2.712, 5.413], [7.779, 1.538, 11.632], [5.255, 3.833, 6.028], [8.104, 7.671, 20.742], [6.773, 0.755, 24.596], [10.012, 0.683, 19.043], [6.776, 4.254, 24.606], [1.522, 0.753, 24.597], [0.39, 0.803, 20.945], [2.817, 9.495, 24.228], [8.788, 7.91, 13.499], [1.822, 6.097, 20.58], [9.543, 2.503, 22.837], [8.541, 9.747, 19.401], [2.734, 6.87, 17.303], [5.588, 4.236, 20.957], [9.215, 7.755, 24.649], [6.821, 6.001, 22.645], [6.844, 6.03, 20.484], [5.814, 9.213, 18.787], [6.818, 9.505, 22.639], [4.493, 4.163, 18.639], [3.808, 2.286, 19.33], [0.566, 6.139, 19.008], [2.969, 4.567, 20.04], [6.822, 2.511, 22.643], [5.509, 6.039, 18.915], [0.879, 6.318, 16.762], [1.57, 5.999, 22.645], [2.82, 2.499, 24.231], [6.774, 7.756, 24.598], [9.642, 7.872, 19.424], [6.313, 3.214, 18.58], [8.069, 9.501, 24.223], [4.29, 9.497, 22.837], [0.156, 0.753, 23.123], [8.07, 2.501, 24.227], [3.227, 3.446, 17.216], [8.07, 6.002, 24.23], [2.819, 5.996, 24.232], [0.155, 7.752, 23.124], [3.963, 7.749, 24.655], [6.836, 9.354, 20.497], [3.968, 4.247, 24.657], [0.978, 2.244, 18.811], [5.404, 7.749, 23.127], [0.576, 4.23, 20.992], [4.292, 5.999, 22.844], [2.132, 2.459, 20.536], [1.522, 7.748, 24.6], [0.159, 4.252, 23.127], [0.541, 9.432, 19.082], [1.957, 9.643, 20.519], [9.214, 0.749, 24.648], [9.541, 9.503, 22.832], [3.979, 0.091, 14.165], [3.962, 0.744, 24.65], [1.572, 2.509, 22.644], [2.937, 0.733, 21.074], [8.521, 2.07, 19.356], [6.157, 0.772, 20.91], [3.641, 4.491, 15.401], [5.409, 4.251, 23.131], [5.617, 7.729, 21.025], [6.853, 2.654, 20.504], [7.351, 9.871, 16.695], [4.295, 2.501, 22.844], [1.568, 9.5, 22.641], [9.218, 4.25, 24.651], [5.404, 0.749, 23.125], [2.91, 7.788, 20.281], [3.278, 1.342, 17.586], [1.525, 4.252, 24.605], [0.405, 7.731, 21.042], [9.542, 6.002, 22.841], [8.967, 9.002, 15.872], [0.253, 7.377, 15.05], [3.888, 2.749, 14.59], [5.787, 1.723, 10.888], [8.27, 10.238, 14.111], [9.684, 4.212, 19.322], [7.143, 1.419, 17.081], [9.784, 5.569, 13.309], [2.1, 1.277, 15.722], [10.31, 3.092, 13.875], [5.261, 5.26, 11.963], [1.654, 4.882, 15.522], [5.068, 2.975, 12.155], [5.204, 4.885, 16.643], [6.303, 3.878, 10.104], [7.34, 5.307, 16.834], [8.298, 6.003, 18.888], [10.027, 4.682, 17.083], [8.11, 3.084, 16.165], [0.008, 2.814, 15.929], [4.619, 5.448, 13.882], [4.22, 8.04, 18.455], [9.919, 7.781, 17.392], [8.14, 4.288, 20.791]]}, "structure_after_r2SCAN": {"cell_angstrom": [10.5, 10.5, 30.0], "elements": "O O Si O O Si O Si Si O O O Si O O O O O O O O O O Si O O O O O Si Si O Si Si O O O O Si O O O O Si Si O Si Si Si O O Si Si O Si O O O Si O O O Si O Si O O Si O O O Si O O Hf O O O Hf O Hf O O O O O O Hf O O Hf O O O O O Hf O Hf O Hf O Hf O Hf Hf O Hf Hf Hf O Hf O O Hf O O Hf O Hf O Hf O O O O O O O O Hf Hf O Hf O O O O Hf O Hf O O O Ce O O Ce O Ce Ce O O O Ce O O O O Ce O O O Ce O Ce O O", "tags": "101110010000011110111100011001100101111000100010100000101101001000011010121221211211122112111121122211222212222121212122112212211112111222211212111111111111111111111111", "positions_angstrom": [[6.685, 6.811, 11.238], [4.267, 9.809, 8.951], [1.497, 1.047, 11.733], [2.221, 1.838, 12.941], [0.099, 1.605, 11.14], [1.011, 0.326, 6.904], [6.202, 9.382, 7.031], [7.66, 9.213, 13.062], [4.406, 6.244, 7.373], [1.91, 1.123, 5.802], [3.037, 5.492, 7.763], [6.726, 3.792, 5.343], [10.164, 8.204, 6.791], [1.138, 6.401, 10.051], [1.21, 10.086, 12.378], [6.066, 8.993, 13.494], [1.266, 4.527, 11.97], [7.624, 4.59, 7.761], [2.295, 8.791, 10.421], [3.27, 10.279, 18.463], [0.937, 7.578, 12.486], [2.53, 0.872, 10.456], [8.337, 10.475, 8.021], [10.288, 6.881, 9.333], [7.386, 8.302, 9.07], [1.893, 3.947, 9.501], [7.76, 9.224, 11.446], [5.408, 3.419, 7.625], [9.9, 5.67, 8.327], [1.999, 8.712, 12.034], [4.647, 9.711, 13.066], [10.489, 1.35, 7.609], [3.357, 1.663, 6.329], [1.95, 5.127, 10.628], [8.288, 2.269, 6.69], [5.18, 1.483, 16.809], [9.848, 1.316, 16.946], [7.653, 7.328, 15.993], [7.715, 7.83, 10.573], [9.252, 4.658, 5.839], [2.946, 2.609, 7.61], [0.332, 9.541, 6.178], [3.432, 8.621, 12.815], [2.288, 4.052, 7.939], [7.985, 3.82, 6.371], [8.599, 2.178, 9.325], [9.13, 2.271, 10.905], [4.647, 9.438, 7.41], [2.734, 10.057, 9.506], [0.233, 6.815, 6.156], [1.908, 10.267, 8.128], [6.268, 4.406, 8.614], [8.918, 1.454, 7.928], [4.84, 5.424, 6.007], [10.206, 7.176, 13.471], [10.433, 8.205, 8.405], [3.456, 5.544, 10.952], [9.298, 3.816, 11.392], [7.622, 9.087, 7.685], [9.202, 7.157, 10.493], [4.16, 0.255, 6.557], [5.475, 5.844, 8.581], [10.302, 4.276, 12.594], [4.175, 7.852, 7.163], [10.364, 5.351, 6.795], [8.543, 8.26, 6.632], [1.026, 4.237, 6.937], [3.12, 1.635, 14.306], [4.95, 10.507, 11.704], [4.233, 2.712, 5.413], [7.906, 1.595, 11.686], [5.255, 3.833, 6.028], [8.358, 7.95, 20.616], [7.068, 1.054, 24.517], [10.238, 0.992, 18.997], [7.071, 4.554, 24.527], [1.816, 1.052, 24.518], [0.64, 1.11, 20.866], [3.112, 9.795, 24.149], [8.773, 7.994, 13.446], [2.061, 6.387, 20.5], [9.838, 2.802, 22.758], [8.772, 10.064, 19.324], [2.907, 7.003, 17.105], [5.824, 4.542, 20.869], [9.509, 8.054, 24.57], [7.116, 6.301, 22.566], [7.042, 6.33, 20.4], [6.022, 9.442, 18.717], [7.112, 9.804, 22.56], [4.677, 4.444, 18.558], [4.071, 2.57, 19.256], [0.767, 6.428, 18.946], [3.202, 4.871, 19.948], [7.117, 2.811, 22.564], [5.7, 6.327, 18.792], [0.998, 6.524, 16.705], [1.864, 6.298, 22.566], [3.114, 2.798, 24.151], [7.068, 8.055, 24.519], [9.902, 8.2, 19.346], [6.554, 3.536, 18.495], [8.364, 9.801, 24.144], [4.584, 9.797, 22.758], [0.45, 1.052, 23.044], [8.365, 2.8, 24.148], [3.342, 3.742, 17.177], [8.365, 6.301, 24.151], [3.113, 6.296, 24.153], [0.45, 8.051, 23.045], [4.258, 8.048, 24.576], [7.068, 9.638, 20.407], [4.262, 4.547, 24.578], [1.291, 2.45, 18.716], [5.698, 8.049, 23.048], [0.844, 4.522, 20.911], [4.587, 6.299, 22.765], [2.385, 2.725, 20.471], [1.816, 8.048, 24.521], [0.453, 4.552, 23.048], [0.772, 9.746, 18.972], [2.21, 9.896, 20.412], [9.509, 1.049, 24.569], [9.836, 9.802, 22.752], [4.061, 0.293, 14.158], [4.257, 1.043, 24.571], [1.867, 2.808, 22.564], [3.182, 0.991, 20.954], [8.763, 2.39, 19.34], [6.416, 1.065, 20.811], [3.7, 4.75, 15.366], [5.704, 4.551, 23.052], [5.884, 8.008, 20.96], [7.084, 2.953, 20.441], [7.525, 10.236, 16.662], [4.589, 2.801, 22.764], [1.863, 9.799, 22.562], [9.512, 4.549, 24.571], [5.698, 1.049, 23.046], [3.168, 8.042, 20.095], [3.411, 1.636, 17.543], [1.82, 4.551, 24.526], [0.694, 8.063, 20.949], [9.837, 6.301, 22.762], [8.977, 9.104, 15.774], [0.23, 7.45, 14.982], [3.916, 3.017, 14.514], [5.921, 1.726, 10.927], [8.265, 10.333, 14.03], [9.879, 4.51, 19.312], [7.281, 1.742, 17.023], [9.748, 5.656, 13.23], [2.221, 1.515, 15.695], [10.323, 3.186, 13.794], [5.305, 5.256, 11.94], [1.687, 5.041, 15.428], [5.223, 3.009, 12.208], [5.352, 5.101, 16.555], [6.319, 3.878, 10.098], [7.439, 5.532, 16.818], [8.45, 6.21, 18.793], [10.202, 4.901, 17.089], [8.242, 3.438, 16.083], [0.139, 3.074, 15.862], [4.645, 5.672, 13.832], [4.418, 8.308, 18.239], [10.1, 8.029, 17.322], [8.366, 4.594, 20.766]]}, "run_times": ["melt and quench of 2 cells with the learned potential PET-MAD, 64 runs (168 atoms): 2,114 to 5,692 s each on 4 vCPUs (AMD EPYC, Intel Xeon).", "r²SCAN relaxation, 128 runs (168 atoms): 595 to 18,327 s each on 16 vCPUs (AMD EPYC, Intel Xeon).", "HSE06 single point, 4 runs (168 atoms): 548 to 1,435 s each on 16 vCPUs (AMD EPYC, Intel Xeon)."]}